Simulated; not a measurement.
{"formula": "Ti4FeIr", "space_group": "P4/mmm", "property": "Mössbauer parameters", "of": {"nucleus": "193Ir"}, "method": {"name": "r²SCAN", "program": "dft", "known_error": "These runs use the DFT code's usual PAW data, as the ground state did."}, "notes": ["The hyperfine field rests on the calculated magnetic order, leaves out its orbital and dipolar parts, which can be as large, and isn't given as a value. It has hardly been tested at this nucleus, and may be several times off.", "Spin–orbit coupling is left out, which can move the gradients at and beside Ir. In our tests it moved some heavy elements' by next to nothing, and Bi's in Bi₂Se₃ by over half.", "The gradients are those of the magnetic state, whose order, uneven filling of the orbitals or slight distortion can give a site a gradient or an asymmetry that the structure's symmetry forbids.", "The remaining notes are on the crystal's structure and ground state.", "r²SCAN puts the magnetic metals Cr, Fe and Co too low in energy beside many of their compounds, so one that has been made can seem unstable, most of all where that element is among its competing phases."], "caution": "The crystal's structure or ground state is in some doubt; see the notes after the results.", "values": {"sites": {"Ir": {"isomer_shift_mm_per_s": 1.5, "quadrupole_splitting_mm_per_s": -0.97, "Vzz_1e21_V_per_m2": -6.3, "asymmetry": 0, "Vzz_axis": "along c", "contact_hyperfine_field_T": null}}}, "structure": {"cell": {"a": 3.026, "c": 9.652}, "sites": [["Ti", "2g", 0, 0, 0.3347], ["Ti", "2h", 0.5, 0.5, 0.1493], ["Fe", "1a", 0, 0, 0], ["Ir", "1d", 0.5, 0.5, 0.5]], "relaxed_in": "r²SCAN", "starting_structure": "a calculated one from the Alexandria database"}, "ground_state": {"method": "r²SCAN", "program": "dft", "energy_above_hull_meV_per_atom": 63, "magnetic_order": "ferromagnetic", "kind_of_order_is_decided_in_this_method": false}, "notes_on_the_results": {"notes": ["The parameters are for atoms at rest. Velocities are for the γ ray of 73 keV. The splitting has the sign of eQVzz, for the ground level's tabulated quadrupole moment Q of +751 mb (Stone, IAEA, INDC(NDS)-0833, 2021).", "At Ir the calculation gives a contact hyperfine field of −0.6 T, counted as positive along the crystal's net spin moment.", "By Löwdin's projections in the DFT code, Ir's d orbitals hold 8.01 electrons, and dxy + dx²−y² − (dxz + dyz)/2 − dz² is +0.04, with z along the axis of Vzz. These counts move charge from anions to cations, so they compare only between sites with like neighbours, and to about 0.03 electron. A positive imbalance makes Vzz more positive, but uneven p orbitals, which aren't counted, often outweigh it.", "The isomer shift is against Ir metal, from the density at the nucleus by a straight line that is fitted to the measured shifts of 7 sites. So few sites make the known error itself unsure, and five of them are complex ions, which we calculated in salts of our own choice.", "The remaining notes are on the crystal's structure and ground state.", "The magnetic order is undecided, since the lowest states are too close to rank with confidence. DFT often gives a metal weak moments that the real one lacks, so this one's may not be real."]}, "run_times": {"this_property": ["r²SCAN single point with electric field gradients (6 atoms, 4,332 k-points, spin-polarised): 6.1 min on 4 vCPUs (Intel Xeon).", "r²SCAN single point with electric field gradients on a coarser k-mesh as a check (6 atoms, 2,250 k-points, spin-polarised): 3.6 min on 4 vCPUs (Intel Xeon).", "r²SCAN single point, 2 runs (6 atoms, 972 k-points, spin-polarised): 80 s to 2.0 min each on 4 vCPUs (AMD EPYC).", "Together these used 52 vCPU-minutes."]}}